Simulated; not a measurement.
{"formula": "FeTi2O5", "space_group": "C2/c", "property": "relaxed structure and formation energy", "method": {"name": "r²SCAN+U (U = 2.5 eV on Fe and 1.4 eV on Ti)", "program": "dft", "known_error": "On oxides and halides with a U in our tests, it missed measured formation enthalpies by 0.03 eV per atom and volumes by 1% on average. Its competing phases and elements may have used any of our builds. Put on one zero, their energies agreed within 0.13 meV per atom in nine of ten, but about one magnetic run in fifty ended in another state."}, "notes": ["A learned potential took the relaxation's first steps, and DFT finished it. No distortion of lower symmetry was looked for, except any that an order of spins or orbitals brings, so the crystal may be unstable against one.", "The hull is built from a list of measured and predicted phases of these elements, in the same method. Most of those were relaxed by a learned potential and then loosely by DFT, which in a few left the potential's cell as it was.", "The energies of the metals with a U, and of O₂, F₂ and Cl₂, each have a shift that is fitted to measured formation enthalpies.", "A label such as O1 counts that element's sites, in the structure's order.", "The formation energy is relative to Fe's fitted energy, Ti's fitted energy and O₂'s fitted energy.", "Its gap is called direct or indirect in the zone of the magnetic cell, which is twice as large as the crystal's primitive cell and folds its bands.", "In our tests on oxides, the gap in r²SCAN with a U missed measured ones by 0.5 eV on average, and was about as often too wide as too narrow.", "r²SCAN+U can choose the wrong magnetic order, or give one to a crystal that really has none."], "caution": "Some of these results are doubtful; see the notes after them.", "values": {"formation_energy_eV_per_atom": -2.841, "energy_above_hull_meV_per_atom": 18, "band_gap_eV": 1.46, "gap_is_direct": false, "least_direct_gap_eV": 1.55, "density_g_per_cm3": 4.45, "volume_Å3_per_atom": 10.79, "magnetic_order": "antiferromagnetic", "kind_of_order_is_decided_in_this_method": true, "net_moment_μB_per_formula_unit": 0.0, "dimensions_of_bonding": 3, "is_polar": false, "nearest_neighbours_Å": {"Ti–O": 1.82, "Fe–O": 2.08}, "neighbours": {"Fe": "6 O (2 at 2.08, 2 at 2.14 and 2 at 2.17 Å) [FeO₆ octahedron, angles 79 to 101°]", "Ti": "6 O at 1.82 to 2.25 Å [TiO₆ octahedron, uneven bonds, angles 74 to 107°]", "O1": "2 Ti at 2.01 Å and 2 Fe at 2.08 Å", "O2": "3 Ti (1 at 1.94, 1 at 1.98 and 1 at 2.25 Å) and 1 Fe at 2.17 Å", "O3": "2 Ti at 1.82 and 1.94 Å (131° apart) and 1 Fe at 2.14 Å"}, "shortest_distances_of_other_pairs_Å": {"Ti–Ti": 2.88, "Fe–Ti": 3.01, "Fe–Fe": 3.52}, "lowest_mixture_of_other_formulas": [{"formula": "FeTiO3", "space_group": "P-1", "share_of_atoms": 0.625, "formation_energy_eV_per_atom": -2.592, "structure_is_from": "the Materials Project"}, {"formula": "TiO2", "space_group": "I4_1/amd", "share_of_atoms": 0.375, "formation_energy_eV_per_atom": -3.301, "structure_is_from": "the Materials Project"}], "energy_above_that_mixture_meV_per_atom": 18}, "measured": ["Measured on Ti2FeO5 (Cmcm): volume 11.62 Å³/atom (diffraction)."], "structure": {"cell": {"a": 10.064, "b": 5.201, "c": 7.047, "beta": 110.59}, "sites": [["Fe", "4a", 0, 0, 0], ["Ti", "8f", 0.1336, 0.4832, 0.2186], ["O", "4e", 0, 0.2128, 0.25], ["O", "8f", 0.0858, 0.362, 0.9426], ["O", "8f", 0.1972, 0.1808, 0.6664]], "relaxed_in": "r²SCAN+U (U = 2.5 eV on Fe and 1.4 eV on Ti)", "before_relaxation": {"source": "a calculated one from the Open Quantum Materials Database", "space_group": "C2/c", "cell": {"a": 10.063, "b": 5.157, "c": 7.051, "beta": 110.79}, "sites": [["Fe", "4a", 0, 0, 0], ["Ti", "8f", 0.133, 0.4817, 0.2189], ["O", "4e", 0, 0.2127, 0.25], ["O", "8f", 0.0869, 0.3568, 0.943], ["O", "8f", 0.1939, 0.1781, 0.6616]]}}, "notes_on_the_results": {"notes": ["Through its 6 O, Fe shares edges with 4 Ti, and corners with 2 Fe (Fe–O–Fe 116°) and 6 Ti. Through its 6 O, Ti shares a face with 1 Ti, edges with 2 Fe and 1 Ti, and corners with 3 Fe and 4 Ti (Ti–O–Ti 129 to 131°).", "Another structure of this formula, one from the Materials Project in space group Cmcm, lies 16 meV per atom below the crystal. That structure has a formation energy of −2.857 eV per atom and 11.6 Å³ per atom, and is listed with 16 atoms in its primitive cell. On its own mesh of k-points, that structure's gap is 1.5 eV in r²SCAN+U (a full calculation may find another magnetic order, and a gap that differs by about 1 eV). The Materials Project or the COD lists a sample in that space group.", "The TiO₂ in the mixture lies 8 meV per atom below its usual form, which is in space group P4_2/mnm (COD 9001681).", "Occupations of the d shells' natural orbitals, out of 1 for each spin, with U = 2.5 eV on Fe and 1.4 eV on Ti: Fe, majority 1.00 × 2, 0.99 × 2, 0.98 and minority 0.95, 0.13, 0.09, 0.04, 0.03; Ti, 0.29, 0.28, 0.19, 0.17, 0.15 in both spins.", "The electrons with a U may settle in several states, and this is the lowest that a search found in this cell."]}, "run_times": {"relaxation_and_ground_state": ["The learned potential PET-OMat, first guess at the structure, which DFT may not use (16 atoms): 9 s on 4 vCPUs (AMD EPYC).", "r²SCAN+U single point, 11 runs: from 8 s (16 atoms, 60 k-points, light settings) to 29 s (16 atoms, 72 k-points, spin-polarised) on 4 vCPUs (AMD EPYC), summing to 3.3 min.", "r²SCAN+U single point, 12 runs (spin-polarised): from 9 s (16 atoms, 60 k-points, light settings) to 64 s (32 atoms, 36 k-points, light settings) on 16 vCPUs (AMD EPYC), summing to 5.6 min.", "r²SCAN+U search for the lowest filling of the orbitals, 2 runs (spin-polarised, light settings): 16 s (32 atoms, 9 k-points) and 77 s (16 atoms, 15 k-points) on 4 vCPUs (AMD EPYC).", "r²SCAN+U relaxation, 2 runs (spin-polarised): 25 s (16 atoms, 72 k-points, 8 steps) and 69 s (32 atoms, 120 k-points, 7 steps) on 16 vCPUs (AMD EPYC).", "r²SCAN+U single point with band energies, 3 runs (32 atoms, 120 k-points, spin-polarised): from 20 s (bands at 15 k-points) to 85 s (bands at 76 k-points) on 16 vCPUs, summing to 2.5 min.", "Together these used 2.9 vCPU-hours."]}}